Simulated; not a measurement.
{"formula": "Hf6Sn2Si", "space_group": "P-62m", "property": "optical response and colour of a metal", "method": {"name": "r²SCAN", "program": "dft", "known_error": "In our tests on 21 metals, its reflectance near 633 nm missed the measured one by 4 percentage points in the median, but by 19 to 28 in copper, TiN and AuAl₂, and in an earlier test by 38 in VN."}, "notes": ["The spectrum is that of independent particles, without local fields or spin–orbit coupling. The free electrons' damping isn't calculated, but taken as 0.1 eV. The transitions between bands are smeared by 0.1 eV, and their lifetimes, which would smooth peaks and dips, are left out.", "A reflectance is a flat surface's at normal incidence, and the colour is that of its mirror reflection in daylight. They and ε are means over polarisations. The film is free-standing and has that mean ε, and the sunlight is AM1.5G. The sphere is far smaller than the wavelength, and a value for a range is a mean over photon energy. The dip is the lowest clear local minimum from 390 to 750 nm, and its place is only rough.", "The lowest plasmon is taken as the first energy at which ε₁ rises through zero with an ε₂ under 2, or under 5 if that zero is sharp. The strongest peak of energy loss can lie far higher. Over 8 eV ε₁ often grazes zero, so the plasmon can be many eV wide, and another zero could have counted. Its energy hasn't been tested against measurement."], "structure": {"cell": {"a": 7.559, "c": 3.808}, "sites": [["Hf", "3f", 0.2434, 0, 0], ["Hf", "3g", 0.6095, 0, 0.5], ["Sn", "2c", "1/3", "2/3", 0], ["Si", "1b", 0, 0, 0.5]], "relaxed_in": "r²SCAN", "starting_structure": "a guess, made by putting other elements into another crystal's structure, and relaxing or resizing it with learned potentials"}, "values": {"unscreened_plasma_energy_of_free_electrons_eV": 2.91, "least_unscreened_plasma_energy_over_polarisations_eV": 1.84, "polarisation_of_plasmon_and_onset": "along c", "lowest_plasmon_eV": 17.25, "interband_onset_eV": null, "reflectance_percent": {"450 nm": 41, "550 nm": 57, "633 nm": 55, "650 nm": 54}, "permittivity_at_633_nm": {"ε1": 4.5, "ε2": 25}, "dip_in_reflectance": {"wavelength_nm": 400, "reflectance_percent": 40}, "interband_ε2": {"0.5 eV": 29, "0.75 eV": 27, "1 eV": 32, "1.25 eV": 30, "1.5 eV": 28, "2 eV": 26, "3 eV": 11, "5 eV": 8.1}, "colour_CIELAB": {"L*": 80, "a*": -5, "b*": 14, "C*": 15}, "sunlight_absorbed_by_an_opaque_piece_percent": 46, "daylight_through_a_10_nm_film_percent": 22, "width_of_hyperbolic_range_eV": 0.0, "absorption_of_a_small_sphere_in_water_um2_per_um3": {"400 to 700 nm": 16, "700 to 1350 nm": 4.2}, "mean_interband_ε2_from_800_to_2500_nm": 29}, "ground_state": {"method": "r²SCAN", "program": "dft", "energy_above_hull_meV_per_atom": 0, "magnetic_order": "none"}, "notes_on_the_results": {"notes": ["The free electrons' plasma energy is 2.91 eV (1.8 across c and 4.3 along c). The plasmon is given for light polarised along c, where the crystal conducts best. That polarisation's ε₁ first rises through zero at 0.82 eV, but with an ε₂ of 15 that is too damped to count as a plasmon. The lowest zero that is sharp, or has little loss, is the plasmon at 17.25 eV.", "Up to 8 eV, the mean ε₂ of the transitions between bands has local peaks of 33 at 1.1 eV and 15 at 3.4 eV. For light polarised along c, the ε₂ of the transitions between bands is already over 1 at 0.3 eV, the lowest energy that is looked at, so no onset is given. A clear window, in which it stays under 1 just above the plasmon, is looked for only where the plasmon lies under 5 eV.", "At 633 nm, depending on the polarisation, it reflects 56% across c and 53% along c, a contrast of 2 points by the unrounded values.", "Between 0.5 and 5 eV, a small sphere of it in water absorbs with its most prominent peak at 2.60 eV, where its cross-section for each volume is 24 μm² per μm³ and ε is −1.7 + 10i for the polarisation that absorbs most. By 5 eV that cross-section has risen further, to 54. The sphere's plasmon needs ε₁ near −3.5 and a small ε₂.", "From 4.18 eV to 4.93 eV, ε₁ is negative for one polarisation and positive for another, and that is the widest of several such stretches. But to count as hyperbolic it has to be larger in size than ε₂ in both, and no such range is 0.05 eV wide. Within that stretch it comes nearest at 4.57 eV, where ε is −1.9 + 9.6i across c and 2.4 + 12i along c."]}, "run_times": {"this_property": ["r²SCAN single point with independent-particle optics (9 atoms, 432 k-points, 179 bands, k·p interpolation between the k-points): 1.9 min on 4 vCPUs (AMD EPYC)."]}}